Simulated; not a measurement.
{"formula": "Na2CePrSe4", "space_group": "P2/m", "property": "magnetic ground state among collinear orders", "method": {"name": "r²SCAN+rVV10", "program": "our DFT code", "known_error": "On compounds of Ce, Yb and the actinides in our tests, it told rightly whether a magnet has a net moment or is an antiferromagnet in 29 of 41, and gave moments to 30 of 43 that have no magnetic order. Its competing phases and elements may have used any of our builds. Put on one zero, their energies agreed within 0.13 meV per atom in nine of ten, but about one magnetic run in fifty ended in another state."}, "notes": ["The moments are spins alone, and a site's is that within a sphere whose radius is about 0.4 of its atom's shortest bond.", "Pr is calculated as trivalent, with its 4f electrons held in the core, so their moment and levels are left out. Its PAW file is pslibrary's, regenerated with an added f projector that was set by agreement with VASP.", "r²SCAN leaves the 4f electron of trivalent Ce at the Fermi level, which can make an insulator a metal. A partly filled 4f shell has several states in r²SCAN, and a calculation can end in one that is up to 0.1 eV per atom above the lowest.", "The moment on Ce is the spin alone, without the orbital moment, which opposes the spin and is usually larger."], "caution": "Some of these results are doubtful; see the notes after them.", "values": {"magnetic_order_without_the_4f_moments_of_Pr": "antiferromagnetic", "kind_of_order_is_decided_in_this_method": false, "net_moment_without_the_4f_moments_of_Pr_μB_per_formula_unit": 0.0, "site_moments_without_the_4f_moments_of_Pr_μB": {"Ce": [1.01, -1.01]}, "list_of_orders": [{"order": "the ground state's order (spins opposed in all of the Ce–Ce pairs at 4.29 Å, none at 7.30 Å and none at 7.43 Å)", "energy_meV_per_magnetic_atom": -202}, {"order": "spins opposed in none of the Ce–Ce pairs at 4.29 Å, none at 7.30 Å and all at 7.43 Å", "energy_meV_per_magnetic_atom": -2.2}, {"order": "spins opposed in all of the Ce–Ce pairs at 4.29 Å, all at 7.30 Å and none at 7.43 Å", "energy_meV_per_magnetic_atom": -0.3}, {"order": "spins opposed in none of the Ce–Ce pairs at 4.29 Å, all at 7.30 Å and none at 7.43 Å", "energy_meV_per_magnetic_atom": -0.2}, {"order": "parallel spins", "energy_meV_per_magnetic_atom": 0}]}, "structure": {"cell": {"a": 7.297, "b": 4.291, "c": 7.432, "beta": 109.84}, "sites": [["Na", "1a", 0, 0, 0], ["Na", "1f", 0, 0.5, 0.5], ["Ce", "1e", 0.5, 0.5, 0], ["Pr", "1g", 0.5, 0, 0.5], ["Se", "2m", 0.2591, 0, 0.7534], ["Se", "2n", 0.2584, 0.5, 0.2523]], "relaxed_in": "r²SCAN+rVV10", "starting_structure": "a calculated one from the Alexandria database"}, "ground_state": {"method": "r²SCAN+rVV10", "program": "our DFT code", "energy_above_hull_meV_per_atom": 0}, "notes_on_the_results": {"notes": ["By their coarse meshes of k-points, the list's energies can be several meV off.", "The magnetic order is undecided, since the lowest states are too close to rank with confidence. One of them has a net moment of 1.0 μB per formula unit, and the values are for another. Spins are opposed in all of the Ce–Ce pairs at 4.29 Å. The spins form alternating (010) layers, 4.3 Å apart.", "This is the lowest state found from nine collinear starts. The list's distances and energies, per Ce, are from rougher runs with fewer k-points, on the structure relaxed from parallel spins. With the full k-points, and relaxed only where that promised a gain, this state lies 0.4 meV per Ce below parallel spins. Relaxing this order promised next to no gain, so its structure is the one to which the parallel start relaxed. The list leaves out further states, from −0.2 up.", "The list's differences are far larger than the final runs', so its states probably have other fillings of the orbitals, and those differences aren't couplings of the spins.", "Beside the open 4f shell of trivalent Ce, the gap in r²SCAN+rVV10 usually opens at the 4f levels, and one of this size was typically a third of HSE06's in our tests."]}}